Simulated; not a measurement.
{"formula": "Ba2BiTaO6", "space_group": "R-3", "property": "Bader charges", "method": {"name": "r²SCAN, with Bader's analysis of the density", "program": "our DFT code", "known_error": "In our tests on over 100 crystals, our DFT code's and VASP's mean charges of an element differed by 0.01 e in the median, and by about 0.3 e at most, in perchlorates, where our DFT code's match a calculation with all the electrons."}, "notes": ["A Bader charge is not an oxidation state: in a salt it's usually smaller, and in an alloy it also counts how the atoms share the space.", "Our own script averages the atoms' charges, and gives any maximum of the density on a bond between two like atoms of a non-metal or metalloid to those atoms.", "The values leave out spin–orbit coupling.", "The remaining notes are on the crystal's structure and ground state.", "With spin–orbit coupling a gap in r²SCAN is usually too narrow, so it needn't be nearer the real one than the gap without."], "values": {"mean_charges_e": {"Ba": 1.59, "Bi": 1.94, "Ta": 2.98, "O": -1.35}, "mean_basin_volumes_Å3": {"Ba": 23.3, "Bi": 16.7, "Ta": 8.9, "O": 14.2}}, "structure": {"cell": {"a": 6.094, "c": 14.717}, "sites": [["Ba", "6c", 0, 0, 0.2511], ["Bi", "3a", 0, 0, 0], ["Ta", "3b", 0, 0, 0.5], ["O", "18f", 0.03, 0.4618, 0.2445]], "relaxed_in": "r²SCAN", "starting_structure": "a calculated one from the Materials Project"}, "ground_state": {"method": "r²SCAN", "program": "our DFT code", "energy_above_hull_meV_per_atom": 10, "magnetic_order": "none"}, "notes_on_the_results": {"notes": ["The remaining notes are on the crystal's structure and ground state.", "Without spin–orbit coupling, a wide gap in r²SCAN of an oxide of Bi is typically within about 10% of the measured edge of absorption."]}, "run_times": {"this_property": ["Our DFT code, r²SCAN single point with Bader charges (10 atoms, 6×6×6 k-mesh): 11 s on 4 vCPUs (AMD EPYC)."]}}